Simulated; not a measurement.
{"formula": "RbCoRu2O8", "space_group": "C2/m", "property": "relaxed structure and formation energy", "method": {"name": "r²SCAN+U (U = 2.3 eV on Co)", "program": "dft", "known_error": "On oxides and halides with a U in our tests, it missed measured formation enthalpies by 0.03 eV per atom and volumes by 1% on average. Its competing phases and elements may have used any of our builds. Put on one zero, their energies agreed within 0.13 meV per atom in nine of ten, but about one magnetic run in fifty ended in another state."}, "notes": ["A learned potential took the relaxation's first steps, and DFT finished it. No distortion of lower symmetry was looked for, except any that an order of spins or orbitals brings, so the crystal may be unstable against one.", "The hull is built from a list of measured and predicted phases of these elements, in the same method. Most of those were relaxed by a learned potential and then loosely by DFT, which in a few left the potential's cell as it was.", "The energies of the metals with a U, and of O₂, F₂ and Cl₂, each have a shift that is fitted to measured formation enthalpies.", "The states at the Fermi level are averaged over about 0.1 eV.", "A label such as O1 counts that element's sites, in the structure's order.", "The formation energy is relative to bcc Rb, Co's fitted energy, hcp Ru and O₂'s fitted energy.", "Our list of phases has no other structure of this formula, so none was compared.", "The calculation leaves out spin–orbit coupling, which is strong on Ru, and can change or remove the moments, and with them the order and any gap.", "r²SCAN+U can choose the wrong magnetic order, or give one to a crystal that really has none."], "caution": "Some of these results are doubtful; see the notes after them.", "values": {"formation_energy_eV_per_atom": -1.172, "energy_above_hull_meV_per_atom": 80, "band_gap_eV": 0.0, "states_at_fermi_level_per_eV_per_atom": 0.42, "unenhanced_sommerfeld_coefficient_mJ_per_K2_per_mol_of_atoms": 1.0, "density_g_per_cm3": 4.05, "volume_Å3_per_atom": 16.21, "magnetic_order": "ferrimagnetic", "kind_of_order_is_decided_in_this_method": false, "net_moment_μB_per_formula_unit": 0.0, "dimensions_of_bonding": 3, "is_polar": false, "nearest_neighbours_Å": {"Ru–O": 1.73, "Co–O": 1.99, "Rb–O": 2.95}, "neighbours": {"Rb": "10 O (6 at 2.95 and 4 at 3.31 Å)", "Co": "6 O (2 at 1.99 and 4 at 2.05 Å) [CoO₆ octahedron]", "Ru": "4 O (1 at 1.73, 1 at 1.75 and 2 at 1.76 Å) [RuO₄ tetrahedron, angles 106 to 116°]", "O1": "1 Ru at 1.75 Å and 1 Co at 1.99 Å (Ru–O–Co 135°)", "O2": "1 Ru at 1.73 Å and 3 Rb (1 at 2.95 and 2 at 3.31 Å)", "O3": "1 Ru at 1.76 Å, 1 Co at 2.05 Å (Ru–O–Co 132°) and 1 Rb at 2.95 Å"}, "shortest_distances_of_other_pairs_Å": {"Co–Ru": 3.45, "Rb–Ru": 3.81, "Ru–Ru": 3.94}, "lowest_mixture_of_other_formulas": [{"formula": "RbRuO4", "space_group": "I4_1/a", "share_of_atoms": 0.5, "formation_energy_eV_per_atom": -1.32, "structure_is_by_analogy": true}, {"formula": "CoRu2O6", "space_group": "P4_2/mnm", "share_of_atoms": 0.375, "formation_energy_eV_per_atom": -1.24, "structure_is_by_analogy": true}, {"formula": "Co3O4", "space_group": "Fd-3m", "share_of_atoms": 0.097, "formation_energy_eV_per_atom": -1.309, "structure_is_from": "the Materials Project"}, {"formula": "O2", "share_of_atoms": 0.028}], "energy_above_that_mixture_meV_per_atom": 80}, "structure": {"cell": {"a": 8.383, "b": 5.752, "c": 8.135, "beta": 97.41}, "sites": [["Rb", "2a", 0, 0, 0], ["Co", "2c", 0, 0, 0.5], ["Ru", "4i", 0.3896, 0, 0.6994], ["O", "4i", 0.2395, 0, 0.5284], ["O", "4i", 0.3218, 0, 0.8909], ["O", "8j", -0.0046, 0.2465, 0.317]], "relaxed_in": "r²SCAN+U (U = 2.3 eV on Co)", "before_relaxation": {"source": "a calculated one from the Alexandria database", "space_group": "C2/m", "cell": {"a": 8.67, "b": 5.777, "c": 8.385, "beta": 97.47}, "sites": [["Rb", "2a", 0, 0, 0], ["Co", "2c", 0, 0, 0.5], ["Ru", "4i", 0.3827, 0, 0.7016], ["O", "4i", 0.2287, 0, 0.538], ["O", "4i", 0.3148, 0, 0.8897], ["O", "8j", 0.0061, 0.2442, 0.3185]]}}, "notes_on_the_results": {"notes": ["Another order lies about as low in the rougher runs, and the net moment is small, so the kind of order isn't decided.", "Through its 6 O, Co shares corners with 6 Ru. Through its 4 O, Ru shares corners with 3 Co. That count leaves out Rb.", "Occupations of the d shells' natural orbitals, out of 1 for each spin, with U = 2.3 eV on Co: Co, majority 0.99 × 3, 0.97, 0.96 and minority 0.97, 0.93, 0.16, 0.14, 0.07.", "The electrons with a U may settle in several states, and this is the lowest that a search found in this cell.", "The crystal comes out as a metal with its U, which suits insulators: a U favours moments, and an order of charges or orbitals that would open a gap can be missed."]}, "run_times": {"relaxation_and_ground_state": ["The learned potential PET-OMat, first guess at the structure, which DFT may not use (12 atoms): 12 s on 4 vCPUs (AMD EPYC).", "r²SCAN+U single point, 6 runs (12 atoms): from 11 s (30 k-points, spin-polarised, light settings) to 79 s (48 k-points, spin-polarised) on 4 vCPUs (Intel Xeon), summing to 2.8 min.", "r²SCAN+U single point, 17 runs (spin-polarised): from 10 s (12 atoms, 128 k-points, light settings) to 96 s (24 atoms, 240 k-points) on 16 vCPUs, summing to 8.4 min.", "r²SCAN+U search for the lowest filling of the orbitals, 2 runs (12 atoms, 16 k-points, spin-polarised, light settings): 16 s to 3.1 min each on 4 vCPUs (Intel Xeon).", "r²SCAN+U relaxation, 6 runs: from 22 s (12 atoms, 196 k-points, 8 steps) to 1.7 min (24 atoms, 105 k-points, spin-polarised, 7 steps) on 16 vCPUs, summing to 4.9 min.", "r²SCAN+U single point with band energies, 2 runs (12 atoms, 480 k-points, spin-polarised): 32 s (bands at 21 k-points) and 36 s (bands at 327 k-points) on 16 vCPUs (Intel Xeon).", "Together these used 4.3 vCPU-hours."]}}